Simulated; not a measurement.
{"formula": "InGeO3", "space_group": "C2/c", "property": "effective masses", "method": {"name": "r²SCAN without spin–orbit coupling or phonons, as the bare bands' conductivity masses, averaged over each edge's carriers at 300 K", "program": "The DFT code and BoltzTraP2 26.3.1", "known_error": "In our tests against HSE06 with spin–orbit coupling, r²SCAN's mean masses were 8% off for the electrons of 12 semiconductors and 13% off for the holes of nine, which were mostly too light."}, "notes": ["A carrier's mass is the harmonic mean over directions.", "The distance to the next band is the least at one k-point, among the states within 0.1 eV of the edge.", "The remaining notes are on the crystal's structure and ground state.", "The gap of an oxide of Zn, Cd, In or tetravalent Sn in r²SCAN is often half the real one."], "values": {"electron_mass_mₑ": 2.4, "electron_masses_by_direction_mₑ": {"along b": 1.8, "along c": 2.0, "normal to the bc plane": 5.4}, "electron_density_of_states_mass_mₑ": 3.8, "effective_density_of_conduction_states_at_300_K_per_cm3": 1.9e+20, "conduction_bottom_at": "Γ", "distance_to_the_next_conduction_band_eV": 0.85, "hole_mass_mₑ": 2.9, "hole_masses_by_direction_mₑ": {"at 5° from the normal to the bc plane": 2.0, "at 5° from c": 3.4, "along b": 4.2}, "hole_density_of_states_mass_mₑ": 2.9, "effective_density_of_valence_states_at_300_K_per_cm3": 1.3e+20, "valence_top_at": "Γ", "distance_to_the_next_valence_band_eV": 0.53}, "structure": {"cell": {"a": 10.461, "b": 9.669, "c": 5.635, "beta": 104.34}, "sites": [["In", "4e", 0, 0.1067, 0.25], ["In", "4e", 0, 0.6884, 0.25], ["Ge", "8f", 0.2173, 0.4111, 0.3027], ["O", "8f", 0.1118, 0.0614, 0.6218], ["O", "8f", 0.1491, 0.491, 0.5289], ["O", "8f", 0.1563, 0.2464, 0.2383]], "relaxed_in": "r²SCAN", "starting_structure": "a calculated one from the Open Quantum Materials Database"}, "ground_state": {"method": "r²SCAN", "program": "dft", "energy_above_hull_meV_per_atom": 134, "magnetic_order": "none"}, "run_times": {"this_property": ["r²SCAN single point with band energies, 5 runs (20 atoms, 36 k-points): from 8 s (bands at 60 k-points) to 25 s (bands at 320 k-points) on 16 vCPUs (AMD EPYC), summing to 95 s.", "r²SCAN single point with band energies (20 atoms, 36 k-points, bands at 1 k-point): 8 s on 4 vCPUs (AMD EPYC).", "BoltzTraP2, band interpolation and Boltzmann transport (20 atoms, 3 bands, 574 irreducible k-points): 6 s on 4 vCPUs (Intel Xeon).", "Together these used 26 vCPU-minutes."]}}